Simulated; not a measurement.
{"formula": "CaCd2ZnO4", "space_group": "P2/m", "property": "band gap", "method": {"name": "HSE06, without phonons or spin–orbit coupling, but for the values that name the coupling", "program": "dft", "known_error": "In our tests on 31 oxides and halides of Zn, Cd, Ga, In, Ge, Sn or Sb, HSE06's gap was nearly always narrower than the measured one, by 0.55 eV on average."}, "notes": ["HSE06's band edges were sought on its k-mesh, at points where the ground state's bands lie at or near their edges, and where its own levels pointed to a narrower gap. So a place that symmetry doesn't fix is usually taken from those bands, and is only rough.", "Coordinates of k are in the reciprocal axes of the conventional cell."], "values": {"band_gap_eV": 2.07, "gap_type": "indirect", "valence_top_at": "near k = (0.26, 0.2, 0.24)", "conduction_bottom_at": "Γ", "least_direct_gap_eV": 2.21, "least_direct_gap_at": "Γ", "band_gap_with_spin_orbit_eV": 2.07}, "structure": {"cell": {"a": 5.594, "b": 3.32, "c": 5.652, "beta": 108.84}, "sites": [["Ca", "1a", 0, 0, 0], ["Cd", "1f", 0, 0.5, 0.5], ["Cd", "1g", 0.5, 0, 0.5], ["Zn", "1e", 0.5, 0.5, 0], ["O", "2m", 0.2509, 0, 0.7484], ["O", "2n", 0.273, 0.5, 0.2233]], "relaxed_in": "r²SCAN", "starting_structure": "a calculated one from the Alexandria database"}, "ground_state": {"method": "r²SCAN", "program": "dft", "energy_above_hull_meV_per_atom": 78, "band_gap_eV": 1.2, "magnetic_order": "none"}, "notes_on_the_results": {"notes": ["Spin–orbit coupling doesn't change the gap in r²SCAN on this structure, and so is taken not to change HSE06's."]}, "run_times": {"this_property": ["HSE06 single point with band energies (8 atoms, 128 k-points, bands at 2 k-points): 19 s on 16 vCPUs (Intel Xeon).", "r²SCAN+SOC single point with band energies (8 atoms, 96 k-points, with a search for the band edges over many further k-points): 10 s on 16 vCPUs (Intel Xeon).", "Together these used 7.7 vCPU-minutes.", "Of these, the runs added for a study of the band edges with spin–orbit coupling (methods run: r²SCAN+SOC) used 2.7 vCPU-minutes.", "A calculation may also rest on runs that weren't added for it."]}}